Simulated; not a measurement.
{"formula": "Mg5RuZn6", "space_group": "Cmmm", "property": "Bader charges", "method": {"name": "r²SCAN, with Bader's analysis of the density", "program": "our DFT code", "known_error": "In our tests on over 100 crystals, our DFT code's and VASP's mean charges of an element differed by 0.01 e in the median, and by about 0.3 e at most, in perchlorates, where our DFT code's match a calculation with all the electrons."}, "notes": ["Sites are numbered by element in the order of the structure's list, and are given only where an element's atoms differ by 0.05 e or more.", "A Bader charge is not an oxidation state: in a salt it's usually smaller, and in an alloy it also counts how the atoms share the space.", "Our own script averages the atoms' charges, and gives any maximum of the density on a bond between two like atoms of a non-metal or metalloid to those atoms.", "Electrons between the atoms, as in an electride, count as an atom's unless the density has a maximum there."], "values": {"mean_charges_e": {"Mg": 1.55, "Ru": -0.99, "Zn": -1.12}, "charges_of_unlike_sites_e": {"Mg1": 1.58, "Mg2": 1.52, "Mg3": 1.55, "Zn1": -0.77, "Zn2": -1.3}, "mean_basin_volumes_Å3": {"Mg": 6.1, "Ru": 21.6, "Zn": 23.6}}, "structure": {"cell": {"a": 4.539, "b": 13.743, "c": 6.225}, "sites": [["Mg", "2a", 0, 0, 0], ["Mg", "4i", 0, 0.3256, 0], ["Mg", "4j", 0, 0.3365, 0.5], ["Ru", "2d", 0, 0, 0.5], ["Zn", "4l", 0, 0.5, 0.2662], ["Zn", "8n", 0, 0.1587, 0.2643]], "relaxed_in": "r²SCAN", "starting_structure": "a calculated one from the Alexandria database"}, "ground_state": {"method": "r²SCAN", "program": "our DFT code", "energy_above_hull_meV_per_atom": 99, "magnetic_order": "none"}, "run_times": {"this_property": ["Our DFT code, r²SCAN single point with Bader charges (12 atoms, 480 k-points): 12 s on 16 vCPUs (AMD EPYC)."]}}